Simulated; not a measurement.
{"formula": "Pt15CuZn4", "space_group": "P4/mmm", "property": "Bader charges", "method": {"name": "r²SCAN, with Bader's analysis of the density", "program": "our DFT code", "known_error": "In our tests on over 100 crystals, our DFT code's and VASP's mean charges of an element differed by 0.01 e in the median, and by about 0.3 e at most, in perchlorates, where our DFT code's match a calculation with all the electrons."}, "notes": ["Sites are numbered by element in the order of the structure's list, and are given only where an element's atoms differ by 0.05 e or more.", "A Bader charge is not an oxidation state: in a salt it's usually smaller, and in an alloy it also counts how the atoms share the space.", "Our own script averages the atoms' charges, and gives any maximum of the density on a bond between two like atoms of a non-metal or metalloid to those atoms.", "Electrons between the atoms, as in an electride, count as an atom's unless the density has a maximum there.", "The values leave out spin–orbit coupling."], "values": {"mean_charges_e": {"Pt": -0.25, "Cu": 0.52, "Zn": 0.82}, "charges_of_unlike_sites_e": {"Pt1": -0.18, "Pt2": -0.27, "Pt3": -0.27, "Pt4": -0.27, "Pt5": -0.22, "Pt6": -0.27}, "mean_basin_volumes_Å3": {"Pt": 16.4, "Cu": 9.9, "Zn": 9.7}}, "structure": {"cell": {"a": 3.892, "c": 19.412}, "sites": [["Pt", "1a", 0, 0, 0], ["Pt", "2e", 0, 0.5, 0.5], ["Pt", "2g", 0, 0, 0.1988], ["Pt", "2g", 0, 0, 0.3994], ["Pt", "4i", 0, 0.5, 0.0988], ["Pt", "4i", 0, 0.5, 0.2993], ["Cu", "1c", 0.5, 0.5, 0], ["Zn", "2h", 0.5, 0.5, 0.1993], ["Zn", "2h", 0.5, 0.5, 0.4]], "relaxed_in": "r²SCAN", "starting_structure": "a calculated one from the Alexandria database"}, "ground_state": {"method": "r²SCAN", "program": "our DFT code", "energy_above_hull_meV_per_atom": 0, "magnetic_order": "none"}, "run_times": {"this_property": ["Our DFT code, r²SCAN single point with Bader charges (20 atoms, 864 k-points): 67 s on 16 vCPUs (Intel Xeon)."]}}